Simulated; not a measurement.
{"formula": "CaCO3", "space_group": "R-3c", "property": "relaxed structure and ground state", "method": {"name": "vdW-DF3-opt2", "program": "VASP 6.6.1", "in_general": "The crystal is relaxed with density functional theory in VASP, a plane-wave PAW code, using vdW-DF3-opt2, a nonlocal van der Waals functional, with spin. DFT starts from a learned potential's guess (PET-MAD or PET-OMat) where that lies near the starting structure, and from the starting structure too where the guess goes far. A few collinear magnetic orders are tried wherever a moment survives, and the relaxation keeps the starting symmetry unless such an order lowers it. All this is at 0 K, for perfectly ordered crystals, without zero-point energy, spin–orbit coupling or a Hubbard U. VASP gives the energies, forces and stresses, and our own optimiser moves the atoms and the cell, with the stress corrected for the finite cutoff."}, "values": {"volume_Å3_per_atom": 12.18, "density_g_per_cm3": 2.73, "formation_energy_eV_per_atom": -2.431, "band_gap_eV": 5.04, "least_direct_gap_eV": 5.14, "magnetic_order": "none"}, "structure": {"cell": {"a": 5.009, "c": 16.815}, "sites": [["Ca", "6b", 0, 0, 0], ["C", "6a", 0, 0, 0.25], ["O", "18e", 0.2584, 0, 0.25]], "relaxed_in": "vdW-DF3-opt2", "starting_structure": "a measured one from the Crystallography Open Database", "before_relaxation": {"space_group": "R-3c", "cell": {"a": 4.988, "c": 17.061}, "sites": [["Ca", "6b", 0, 0, 0], ["C", "6a", 0, 0, 0.25], ["O", "18e", 0.2567, 0, 0.25]]}}, "measured": ["Measured at 297 K: a = 4.988 Å and c = 17.061 Å (Markgraf and Reeder, American Mineralogist 70, 590, 1985; COD 9000965). The relaxed volume is 0.6% smaller. In the measured cell, the relaxed fractional coordinates put every atom within 0.01 Å of its measured place."], "notes_on_the_results": {"notes": ["Relaxed CaCO₃: space group R-3c, 10 atoms in the primitive cell, 12.18 Å³ per atom, 2.73 g/cm³", "Neighbours: Ca has 6 O at 2.35 Å [CaO₆ octahedron]. C has 3 O at 1.29 Å. O has 1 C at 1.29 Å and 2 Ca at 2.35 Å.", "Formation energy: −2.431 eV per atom, from fcc Ca (space group Fm-3m), graphite (space group P6_3/mmc) and O₂ molecules.", "Magnetism: no moments survive from a start with parallel spins.", "Band gap (vdW-DF3-opt2): 5.04 eV, indirect, from the zone-boundary point k = (0, 0.5, 1) to a point near k = (0, 0, 1.14). The least direct gap is 5.14 eV, at the zone-boundary point k = (0, 0.5, 1). Here k is in the reciprocal axes of the conventional cell."]}, "run_times": {"this_calculation": ["VASP, vdW-DF3-opt2 single point, 2 runs (10 atoms): 38 s (196 k-points) and 40 s (50 k-points, spin-polarised, light settings) on 16 vCPUs.", "The learned potential PET-OMat, finite-difference Hessian to precondition DFT's relaxation (10 atoms): 12 s on 4 vCPUs (Intel Xeon).", "VASP, vdW-DF3-opt2 relaxation (10 atoms, 50 k-points, 3 steps): 70 s on 16 vCPUs (Intel Xeon).", "VASP, vdW-DF3-opt2 single point with band energies (10 atoms, 108 k-points, bands at 78 k-points): 61 s on 16 vCPUs (AMD EPYC).", "Together these used 57 vCPU-minutes."]}}